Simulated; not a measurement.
{"formula": "K4CdV5O15Cl", "space_group": "P4", "property": "electronic permittivity and Born charges", "method": {"name": "HSE06 perturbation theory, with the ions held, on the structure from r²SCAN", "program": "dft", "known_error": "In our tests of HSE06 on 19 crystals without moments, the electronic permittivity was typically 2% from the measured one, and at worst 35% too low."}, "notes": ["The indices and the reflectance, at normal incidence, hold well below the gap and above the vibrations, and the polarisability is by Clausius and Mossotti's relation. A single permittivity is a mean over directions, and the single index and the reflectance follow from the mean electronic permittivity. The principal indices are listed lowest first, and the birefringence is their spread.", "Tensors have x along a and y in the plane of a and b, and a Born tensor is that of the atom at its site's listed position, with a row for each direction of the field. An element's sites are numbered in the structure's order.", "The structure's stability wasn't tested in HSE06.", "The remaining notes are on the crystal's structure and ground state.", "In our tests on thirteen oxides of pentavalent V, the gap in r²SCAN was from 13% narrower than the measured one to 30% wider, and more often wider."], "structure": {"cell": {"a": 9.086, "c": 5.341}, "sites": [["K", "4d", 0.1647, 0.3258, 0], ["Cd", "1a", 0, 0, 0.4142], ["V", "1b", 0.5, 0.5, 0.4506], ["V", "4d", 0.1441, 0.6158, 0.4774], ["O", "1b", 0.5, 0.5, 0.7472], ["O", "2c", 0, 0.5, 0.3564], ["O", "4d", 0.1239, 0.7879, 0.3736], ["O", "4d", 0.1435, 0.6124, 0.7836], ["O", "4d", 0.3074, 0.543, 0.3558], ["Cl", "1a", 0, 0, 0.899]], "relaxed_in": "r²SCAN", "starting_structure": "a measured one from the Crystallography Open Database"}, "values": {"electronic_permittivity": 3.13, "refractive_index": 1.77, "principal_refractive_indices": [1.649, 1.827, 1.827], "birefringence": 0.178, "reflectance_below_the_gap": 0.077, "electronic_polarisability_Å3_per_formula_unit": 43.7, "electronic_permittivity_tensor": [[3.34, 0, 0], [0, 3.34, 0], [0, 0, 2.72]], "born_charges_e": [{"site": "K", "mean": 1.24, "tensor": [[1.18, -0.11, 0.07], [-0.06, 1.19, 0.03], [-0.01, -0.09, 1.36]]}, {"site": "Cd", "mean": 2.96, "tensor": [[3.13, 0.31, 0], [-0.31, 3.13, 0], [0, 0, 2.62]]}, {"site": "V1", "mean": 5.69, "tensor": [[7.41, 0.24, 0], [-0.24, 7.41, 0], [0, 0, 2.25]]}, {"site": "V2", "mean": 3.92, "tensor": [[5.03, -0.18, -0.2], [0.08, 3.81, 0.03], [-0.06, -0.23, 2.91]]}, {"site": "O1", "mean": -0.91, "tensor": [[-0.59, -0.03, 0], [0.03, -0.59, 0], [0, 0, -1.56]]}, {"site": "O2", "mean": -2.26, "tensor": [[-3.76, -2.33, 0], [-1.88, -2.09, 0], [0, 0, -0.94]]}, {"site": "O3", "mean": -1.85, "tensor": [[-1.18, 0.63, -0.19], [0.5, -3.32, 0.76], [-0.03, 0.66, -1.07]]}, {"site": "O4", "mean": -1.26, "tensor": [[-0.82, -0.08, 0.13], [-0.07, -0.65, 0.11], [0.01, 0.03, -2.3]]}, {"site": "O5", "mean": -2.55, "tensor": [[-5.27, 1.39, 0.19], [1.21, -1.55, -0.17], [0.11, -0.16, -0.82]]}, {"site": "Cl", "mean": -1.23, "tensor": [[-0.96, -0.04, 0], [0.04, -0.96, 0], [0, 0, -1.77]]}]}, "ground_state": {"method": "r²SCAN", "program": "dft", "energy_above_hull_meV_per_atom": 0, "magnetic_order": "none"}, "run_times": {"this_property": ["HSE06 single point (26 atoms, 12 k-points): 34 s on 16 vCPUs (Intel Xeon).", "HSE06 DFPT permittivity and Born charges with their ground state (26 atoms, 12 k-points, further k-points of its own for the field's response): 1.8 min on 32 vCPUs (Intel Xeon).", "Together these used 66 vCPU-minutes."]}}